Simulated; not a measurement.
{"series": "Core levels after adsorption of the compounds M(NMe2)3 on bare Cu(111)", "what_changes": "the central atom M", "about": "These values are gathered from the members' own records, and the series may have further members that aren't given here. A pair of members is compared in the methods that have both. The methods disagree on it if two put it in opposite orders, each by more than any stated margin, and it's otherwise too close to tell if one is within that margin. Signs are counted likewise. A percentage is null where the mean size is within the margin. Agreement between methods doesn't show that they're right.", "quantities": [{"quantity": "shift of the named atom's line from the free molecule's, in eV", "methods_and_checks": ["Plane-wave PAW DFT in VASP 6.6.1, as the difference of total energies with and without a core hole, corrected on a surface for the hole's periodic images. Each functional takes the same structure, which r²SCAN+rVV10 in our DFT code relaxed, mostly from a learned potential's proposal. Each element's binding energies are tied to one measured line, so the functionals' agreement on their size shows little, and it's their changes between members that test them. The runs have a frozen core, and on our test molecules r²SCAN's 2p shifts of Al, Si, P and S were on average 6 to 7% larger than all-electron PySCF's, by up to 0.6 eV, and some metals' were off by as large a share or more. A small shift whose initial- and final-state parts nearly cancel can be off by a larger one. A member with unlike atoms of an element gives the sort that its note names. Unless the quantity names an element, that atom can be of another element from one member to the next, as the one that binds comes first. Outside metals each face has its own zero, its vacuum level, so a change of binding energy between faces includes that of their potentials, and spectra wouldn't show it as it stands. Members can differ in their site and coverage, and their own records have the known errors."], "members": [{"member": "P(NMe2)3", "note": "2p3/2 of P in P(NMe2)3, bonded to 3 N, and to Cu of the surface; counted from free P(NMe2)3's P bonded to 3 N; its sort is unchecked against measurements", "r²SCAN": 0.52, "RPBE": 0.32, "PBEsol": 0.49}, {"member": "As(NMe2)3", "note": "3d5/2 of As in As(NMe2)3, bonded to 3 N, and to Cu of the surface; counted from free As(NMe2)3's As bonded to 3 N; its sort is unchecked against measurements", "r²SCAN": -0.05, "RPBE": -0.24, "PBEsol": -0.06}, {"member": "Sb(NMe2)3", "note": "3d5/2 of Sb in Sb(NMe2)3, bonded to 3 N, and to 2 Cu of the surface; counted from free Sb(NMe2)3's Sb bonded to 3 N; its sort is unchecked against measurements", "r²SCAN": -1.93, "RPBE": -2.02, "PBEsol": -1.76}], "agreement": {"margin": 0.1, "all methods": {"on_each_member's_sign": {"agree": 2, "disagree": 0, "too_close_to_tell": 1}, "on_each_pair's_order": {"agree": 3, "disagree": 0}}, "RPBE against r²SCAN": {"on_each_member's_sign": {"agree": 2, "disagree": 0, "too_close_to_tell": 1}, "on_each_pair's_order": {"agree": 3, "disagree": 0}, "mean_difference": -0.16, "mean_absolute_difference_as_percent_of_the_mean_size": 19.2, "mean_absolute_difference_in_changes_between_members_as_percent_of_their_mean_size": 4.5}, "PBEsol against r²SCAN": {"on_each_member's_sign": {"agree": 2, "disagree": 0, "too_close_to_tell": 1}, "on_each_pair's_order": {"agree": 3, "disagree": 0}, "mean_difference": 0.0433, "mean_absolute_difference_as_percent_of_the_mean_size": 8.4, "mean_absolute_difference_in_changes_between_members_as_percent_of_their_mean_size": 8.2}}}, {"quantity": "N 1s binding energy from the Fermi level, in eV", "methods_and_checks": ["Plane-wave PAW DFT in VASP 6.6.1, as the difference of total energies with and without a core hole, corrected on a surface for the hole's periodic images. Each functional takes the same structure, which r²SCAN+rVV10 in our DFT code relaxed, mostly from a learned potential's proposal. Each element's binding energies are tied to one measured line, so the functionals' agreement on their size shows little, and it's their changes between members that test them. The runs have a frozen core, and on our test molecules r²SCAN's 2p shifts of Al, Si, P and S were on average 6 to 7% larger than all-electron PySCF's, by up to 0.6 eV, and some metals' were off by as large a share or more. A small shift whose initial- and final-state parts nearly cancel can be off by a larger one. A member with unlike atoms of an element gives the sort that its note names. Unless the quantity names an element, that atom can be of another element from one member to the next, as the one that binds comes first. Outside metals each face has its own zero, its vacuum level, so a change of binding energy between faces includes that of their potentials, and spectra wouldn't show it as it stands. Members can differ in their site and coverage, and their own records have the known errors."], "members": [{"member": "P(NMe2)3", "note": "1s of N in P(NMe2)3, bonded to 2 C and P; its own record has a doubt; its sort is unchecked against measurements. With a hole in every cell the work function is under 2 eV, so the species probably draws too many electrons.", "r²SCAN": 399.42, "RPBE": 399.4, "PBEsol": 399.46}, {"member": "As(NMe2)3", "note": "1s of N in As(NMe2)3, bonded to 2 C and As, and to Cu of the surface; its sort is unchecked against measurements", "r²SCAN": 398.99, "RPBE": 398.98, "PBEsol": 399.06}, {"member": "Sb(NMe2)3", "note": "1s of N in Sb(NMe2)3, bonded to 2 C and Sb, and to Cu of the surface; its sort is unchecked against measurements", "r²SCAN": 397.42, "RPBE": 397.5, "PBEsol": 397.65}], "agreement": {"margin": 0.1, "all methods": {"on_each_member's_sign": {"agree": 3, "disagree": 0}, "on_each_pair's_order": {"agree": 3, "disagree": 0}}, "RPBE against r²SCAN": {"on_each_member's_sign": {"agree": 3, "disagree": 0}, "on_each_pair's_order": {"agree": 3, "disagree": 0}, "mean_difference": 0.0167, "mean_absolute_difference_as_percent_of_the_mean_size": 0.0, "mean_absolute_difference_in_changes_between_members_as_percent_of_their_mean_size": 5.0}, "PBEsol against r²SCAN": {"on_each_member's_sign": {"agree": 3, "disagree": 0}, "on_each_pair's_order": {"agree": 3, "disagree": 0}, "mean_difference": 0.113, "mean_absolute_difference_as_percent_of_the_mean_size": 0.0, "mean_absolute_difference_in_changes_between_members_as_percent_of_their_mean_size": 9.5}}}, {"quantity": "C 1s binding energy from the Fermi level, in eV", "methods_and_checks": ["Plane-wave PAW DFT in VASP 6.6.1, as the difference of total energies with and without a core hole, corrected on a surface for the hole's periodic images. Each functional takes the same structure, which r²SCAN+rVV10 in our DFT code relaxed, mostly from a learned potential's proposal. Each element's binding energies are tied to one measured line, so the functionals' agreement on their size shows little, and it's their changes between members that test them. The runs have a frozen core, and on our test molecules r²SCAN's 2p shifts of Al, Si, P and S were on average 6 to 7% larger than all-electron PySCF's, by up to 0.6 eV, and some metals' were off by as large a share or more. A small shift whose initial- and final-state parts nearly cancel can be off by a larger one. A member with unlike atoms of an element gives the sort that its note names. Unless the quantity names an element, that atom can be of another element from one member to the next, as the one that binds comes first. Outside metals each face has its own zero, its vacuum level, so a change of binding energy between faces includes that of their potentials, and spectra wouldn't show it as it stands. Members can differ in their site and coverage, and their own records have the known errors."], "members": [{"member": "P(NMe2)3", "note": "1s of C in P(NMe2)3, bonded to 3 H and N; its own record has a doubt; its sort is unchecked against measurements. With a hole in every cell the work function is under 2 eV, so the species probably draws too many electrons.", "r²SCAN": 285.67, "RPBE": 285.63, "PBEsol": 285.55}, {"member": "As(NMe2)3", "note": "1s of C in As(NMe2)3, bonded to 3 H and N; its own record has a doubt; its sort is unchecked against measurements. With a hole in every cell the work function is under 2 eV, so the species probably draws too many electrons.", "r²SCAN": 285.79, "RPBE": 285.76, "PBEsol": 285.65}, {"member": "Sb(NMe2)3", "note": "1s of C in Sb(NMe2)3, bonded to 3 H and N; its sort is unchecked against measurements", "r²SCAN": 284.95, "RPBE": 284.96, "PBEsol": 284.91}], "agreement": {"margin": 0.1, "all methods": {"on_each_member's_sign": {"agree": 3, "disagree": 0}, "on_each_pair's_order": {"agree": 2, "disagree": 0, "too_close_to_tell": 1}}, "RPBE against r²SCAN": {"on_each_member's_sign": {"agree": 3, "disagree": 0}, "on_each_pair's_order": {"agree": 3, "disagree": 0}, "mean_difference": -0.02, "mean_absolute_difference_as_percent_of_the_mean_size": 0.0, "mean_absolute_difference_in_changes_between_members_as_percent_of_their_mean_size": 6.0}, "PBEsol against r²SCAN": {"on_each_member's_sign": {"agree": 3, "disagree": 0}, "on_each_pair's_order": {"agree": 2, "disagree": 0, "too_close_to_tell": 1}, "mean_difference": -0.1, "mean_absolute_difference_as_percent_of_the_mean_size": 0.0, "mean_absolute_difference_in_changes_between_members_as_percent_of_their_mean_size": 11.9}}}, {"quantity": "shift from the substrate's own line, of a surface atom that the species has changed, in eV", "methods_and_checks": ["Plane-wave PAW DFT in VASP 6.6.1, as the difference of total energies with and without a core hole, corrected on a surface for the hole's periodic images. Each functional takes the same structure, which r²SCAN+rVV10 in our DFT code relaxed, mostly from a learned potential's proposal. Each element's binding energies are tied to one measured line, so the functionals' agreement on their size shows little, and it's their changes between members that test them. The runs have a frozen core, and on our test molecules r²SCAN's 2p shifts of Al, Si, P and S were on average 6 to 7% larger than all-electron PySCF's, by up to 0.6 eV, and some metals' were off by as large a share or more. A small shift whose initial- and final-state parts nearly cancel can be off by a larger one. A member with unlike atoms of an element gives the sort that its note names. Unless the quantity names an element, that atom can be of another element from one member to the next, as the one that binds comes first. Outside metals each face has its own zero, its vacuum level, so a change of binding energy between faces includes that of their potentials, and spectra wouldn't show it as it stands. Members can differ in their site and coverage, and their own records have the known errors."], "members": [{"member": "P(NMe2)3", "note": "2p3/2 of surface Cu bonded to 9 Cu, and to P of the species; its sort is unchecked against measurements", "r²SCAN": 0.17, "RPBE": 0.16, "PBEsol": 0.16}, {"member": "As(NMe2)3", "note": "2p3/2 of surface Cu bonded to 9 Cu, and to N of the species; its sort is unchecked against measurements", "r²SCAN": -0.31, "RPBE": -0.31, "PBEsol": -0.32}, {"member": "Sb(NMe2)3", "note": "2p3/2 of surface Cu bonded to 9 Cu, and to N of the species; its sort is unchecked against measurements", "r²SCAN": -0.26, "RPBE": -0.25, "PBEsol": -0.24}], "agreement": {"margin": 0.1, "all methods": {"on_each_member's_sign": {"agree": 3, "disagree": 0}, "on_each_pair's_order": {"agree": 2, "disagree": 0, "too_close_to_tell": 1}}, "RPBE against r²SCAN": {"on_each_member's_sign": {"agree": 3, "disagree": 0}, "on_each_pair's_order": {"agree": 2, "disagree": 0, "too_close_to_tell": 1}, "mean_difference": 0.0, "mean_absolute_difference_as_percent_of_the_mean_size": 2.7, "mean_absolute_difference_in_changes_between_members_as_percent_of_their_mean_size": 4.2}, "PBEsol against r²SCAN": {"on_each_member's_sign": {"agree": 3, "disagree": 0}, "on_each_pair's_order": {"agree": 2, "disagree": 0, "too_close_to_tell": 1}, "mean_difference": 0.0, "mean_absolute_difference_as_percent_of_the_mean_size": 5.4, "mean_absolute_difference_in_changes_between_members_as_percent_of_their_mean_size": 6.3}}}]}